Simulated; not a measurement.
{"formula": "ZnVSF5", "space_group": "P-1", "property": "band gap and magnetic moments under pressure", "method": {"name": "r²SCAN+U (U = 1 eV on V), from cells of slightly less and more volume with the shape and atoms relaxed, at 0 K", "program": "dft", "known_error": "In our tests of r²SCAN on nine mostly stiff crystals without moments, the gap's dE/d ln V was on average 1.0 eV from the measured one and its dE/dP 7 meV per GPa, though a soft crystal's error per GPa can be many times that, and those tests say nothing of a magnet's slopes."}, "notes": ["The remaining notes are on the crystal's structure and ground state.", "In our tests on five chlorides and bromides, the gap in r²SCAN with a U was up to 1.5 eV too narrow. We have tested no fluoride, whose gap may be several eV too narrow.", "r²SCAN+U can choose the wrong magnetic order, or give one to a crystal that really has none."], "caution": "Some of these results are doubtful; see the notes after them.", "values": {"gap_slope_with_pressure_meV_per_GPa": 70.5, "gap_slope_with_log_volume_eV": -0.44, "least_direct_gap_slope_with_log_volume_eV": -0.44, "log_moment_slope_with_log_volume": 0.02, "hydrostatic_bulk_modulus_GPa": 6.2}, "structure": {"cell": {"a": 6.135, "b": 6.297, "c": 8.873, "alpha": 91.7, "beta": 103.85, "gamma": 108.62}, "sites": [["Zn", "2i", 0.1105, 0.5315, 0.2301], ["V", "1a", 0, 0, 0], ["V", "1e", 0.5, 0.5, 0], ["S", "2i", 0.1612, 0.5937, 0.4927], ["F", "2i", -0.0406, 0.8146, 0.8256], ["F", "2i", 0.2273, 0.5583, 0.8823], ["F", "2i", 0.1359, 0.8245, 0.1296], ["F", "2i", 0.305, 0.1757, -0.0154], ["F", "2i", 0.4155, 0.5606, 0.1859]], "relaxed_in": "r²SCAN+U (U = 1 eV on V)", "starting_structure": "a calculated one from the Alexandria database"}, "ground_state": {"method": "r²SCAN+U", "program": "dft", "energy_above_hull_meV_per_atom": 133, "band_gap_eV": 0.47, "magnetic_order": "antiferromagnetic"}, "notes_on_the_results": {"notes": ["With 2% less and more volume (steps of 0.02 in ln V), and the shape and atoms relaxed, in the same magnetic order, the pressure changes by +0.12 and −0.13 GPa, which is a bulk modulus of 6.2 GPa. Each 1% of volume changes a by 0.20%, b by 0.01% and c by 0.54%, and the angles too.", "The r²SCAN+U gap changes by +11 meV when squeezed and by −6 meV when stretched, so dE/d ln V is −0.44 eV and dE/dP is 70.5 meV per GPa. The two sides differ, so that slope is rough.", "The gap stays direct, so the least direct gap has nearly the same slope.", "The integral of the spin density's size, which is 0.27 μB per atom, changes by −0.03% when squeezed and by +0.04% when stretched, so d ln m/d ln V is 0.02.", "A slope of under 1 eV in the volume is within the method's error, so even its sign is unsure.", "The remaining notes are on the crystal's structure and ground state.", "The crystal's relaxation moved far from the starting structure."]}, "run_times": {"this_property": ["r²SCAN+U relaxation in a fixed cell, 11 runs (32 atoms, 72 k-points, spin-polarised): from 2.1 min (5 steps) to 4.4 min (8 steps) on 16 vCPUs (AMD EPYC), summing to 37 min.", "r²SCAN+U single point with band energies, 3 runs (32 atoms, 72 k-points, bands at 66 k-points, spin-polarised): 78 to 81 s each on 16 vCPUs (AMD EPYC), summing to 4.0 min.", "Together these used 11 vCPU-hours."]}}